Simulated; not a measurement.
{"formula": "Cu2SiS3", "space_group": "Fdd2", "property": "band gap", "method": {"name": "HSE06, without phonons or spin–orbit coupling, but for the values that name the coupling", "program": "dft", "known_error": "In our tests on 80 compounds of Cu or Ag, HSE06 missed the measured gap by 0.35 eV on average, and was usually too narrow."}, "structure": {"cell": {"a": 7.361, "b": 22.199, "c": 10.246}, "sites": [["Cu", "8a", 0, 0, 0], ["Cu", "8a", 0, 0, 0.4956], ["Cu", "16b", 0.0045, 0.1707, 0.4965], ["Si", "16b", 0.0182, 0.3338, 0.4975], ["S", "16b", 0.0034, 0.2429, 0.8784], ["S", "16b", 0.0082, 0.0852, 0.3734], ["S", "16b", 0.0122, 0.4145, 0.368]], "relaxed_in": "r²SCAN", "starting_structure": "a calculated one from the Alexandria database"}, "values": {"band_gap_eV": 2.15, "gap_type": "direct", "valence_top_at": "Γ", "conduction_bottom_at": "Γ", "least_direct_gap_eV": 2.15, "band_gap_with_spin_orbit_eV": 2.14}, "measured": ["Measured on Cu2SiS3 (Cc): band gap 2.56 eV (powder)."], "ground_state": {"method": "r²SCAN", "program": "dft", "energy_above_hull_meV_per_atom": 10, "band_gap_eV": 1.32, "magnetic_order": "none"}, "notes_on_the_results": {"notes": ["The gap with spin–orbit coupling is HSE06's, less the 0.01 eV that the coupling takes from the gap in r²SCAN on this structure."]}, "run_times": {"this_property": ["HSE06 single point with band energies (24 atoms, 48 k-points, bands at 2 k-points): 55 s on 32 vCPUs (AMD EPYC).", "r²SCAN+SOC single point with band energies (24 atoms, 24 k-points, with a search for the band edges over many further k-points): 1.7 min on 16 vCPUs (AMD EPYC).", "Together these used 57 vCPU-minutes.", "Of these, the runs added for a study of the band edges with spin–orbit coupling (methods run: r²SCAN+SOC) used 27 vCPU-minutes.", "A calculation may also rest on runs that weren't added for it."]}}